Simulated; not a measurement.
{"formula": "Ag5VO4F2", "space_group": "Amm2", "property": "Seebeck coefficient against doping and temperature", "of": {"carriers": "electrons"}, "method": {"name": "Boltzmann equation at a constant relaxation time, on HSE06's bands with spin–orbit coupling, as our own script fitted them to its levels and r²SCAN's", "program": "The DFT code and BoltzTraP2 26.3.1", "known_error": "In our only tests with gaps over 1 eV in r²SCAN, on three oxides and TiCoSb, whose gaps reach 2.2 eV, it fell short of all 14 measured coefficients, typically by a third."}, "notes": ["BoltzTraP2 interpolated the bands from 194 k-points that symmetry leaves distinct, and misses further points near the edges by about 2 meV.", "Each mass is that of one parabolic band with as many electrons and the same conductivity or Seebeck coefficient.", "The values without an axis are for grains of all orientations side by side.", "While one sign of carrier conducts, the coefficient depends on how the relaxation time changes with energy, and not on its length. The second set of values has scattering in proportion to the density of states, which in doped crystals missed measurements by more, nearly always falling short, and sometimes had the wrong sign.", "The highest power factor is sought among the dopings of 10¹⁷ to 10²¹ per cm³ that give the coefficient the carriers' own sign, and leave the Fermi level within 0.5 eV of the gap.", "Doping only moves the Fermi level in the static crystal's bands, which is crude at 10²¹ per cm³. Phonon drag and polarons are left out, and whether the crystal can be so doped or so heated isn't calculated.", "The remaining notes are on the crystal's structure and ground state.", "r²SCAN puts Cu's and Ag's filled d levels too high, so such a compound's gap is typically 0.8 to 1.5 eV too narrow, and can close."], "structure": {"cell": {"a": 6.962, "b": 8.994, "c": 5.486}, "sites": [["Ag", "2a", 0, 0, 0], ["Ag", "8f", 0.2508, 0.1645, 0.3723], ["V", "2b", 0.5, 0, 0.8457], ["O", "4c", 0.3033, 0, 0.0364], ["O", "4e", 0.5, 0.1568, 0.6656], ["F", "4d", 0, 0.1875, 0.6635]], "relaxed_in": "r²SCAN", "starting_structure": "a calculated one from the Alexandria database"}, "values": {"net_doping_per_cm3": [1e+18, 1e+19, 1e+20, 1e+21], "seebeck_coefficient_microvolt_per_K": {"300 K": [-534, -337, -152, -36], "600 K": [-617, -420, -226, -68], "900 K": [-665, -467, -271, -95]}, "seebeck_coefficient_with_scattering_by_density_of_states_microvolt_per_K": {"300 K": [-492, -297, -124, -26], "600 K": [-582, -384, -194, -49], "900 K": [-630, -432, -238, -71]}, "seebeck_coefficient_by_axis_microvolt_per_K": {"a": {"300 K": [-529, -332, -147, -31], "600 K": [-610, -412, -218, -56], "900 K": [-652, -454, -258, -74]}, "b": {"300 K": [-534, -337, -152, -37], "600 K": [-618, -421, -227, -72], "900 K": [-668, -469, -274, -101]}, "c": {"300 K": [-539, -342, -157, -40], "600 K": [-626, -428, -234, -76], "900 K": [-676, -478, -282, -107]}}, "conductivity_over_relaxation_time_1e18_per_ohm_m_s": {"300 K": [0.022, 0.22, 2.2, 25], "600 K": [0.023, 0.23, 2.3, 25], "900 K": [0.023, 0.23, 2.4, 24]}, "conductivity_over_relaxation_time_by_axis_1e18_per_ohm_m_s": {"a": {"300 K": [0.026, 0.26, 2.6, 25], "600 K": [0.026, 0.26, 2.6, 24], "900 K": [0.025, 0.25, 2.5, 23]}, "b": {"300 K": [0.02, 0.21, 2.1, 24], "600 K": [0.022, 0.22, 2.2, 24], "900 K": [0.022, 0.22, 2.3, 24]}, "c": {"300 K": [0.019, 0.19, 2.0, 26], "600 K": [0.021, 0.21, 2.2, 26], "900 K": [0.023, 0.23, 2.3, 26]}}, "fermi_level_above_the_conduction_band_bottom_eV": {"300 K": [-0.09, -0.03, 0.05, 0.29], "600 K": [-0.24, -0.12, 0.01, 0.29], "900 K": [-0.41, -0.23, -0.04, 0.28]}, "conductivity_mass_in_electron_masses": {"300 K": [1.3, 1.3, 1.3, 1.1], "600 K": [1.2, 1.2, 1.2, 1.1], "900 K": [1.2, 1.2, 1.2, 1.2]}, "seebeck_mass_in_electron_masses": {"300 K": [1.4, 1.4, 1.3, 1.2], "600 K": [1.3, 1.3, 1.3, 1.2], "900 K": [1.3, 1.3, 1.2, 1.1]}, "highest_power_factor_over_relaxation_time_1e10_W_per_m_K2_s": {"300 K": 5.2, "600 K": 14, "900 K": 25}, "doping_at_that_power_factor_per_cm3": {"300 K": 1e+20, "600 K": 3e+20, "900 K": 5e+20}, "seebeck_coefficient_at_that_power_factor_microvolt_per_K": {"300 K": -130, "600 K": -135, "900 K": -145}, "gap_of_these_bands_eV": 1.97}, "ground_state": {"method": "r²SCAN", "program": "dft", "energy_above_hull_meV_per_atom": 24, "magnetic_order": "none"}, "notes_on_the_results": {"notes": ["The bands are r²SCAN's, corrected by a fit to HSE06's own levels at 40 k-points. Near the edges the fit misses a point that is left out of it by about 6 meV, on average.", "The bands have a gap of 1.97 eV, against a gap of 1.00 eV in r²SCAN with spin–orbit coupling.", "Within 0.3 eV of their bottom, the conduction bands have minima at Γ (one valley)."]}, "run_times": {"this_property": ["r²SCAN+SOC single point with band energies, 5 runs (12 atoms, 60 k-points): from 11 s (bands at 8 k-points) to 78 s (bands at 90 k-points) on 16 vCPUs (Intel Xeon), summing to 2.8 min.", "Gaussian-process model of a hybrid's correction to the bands, 3 runs: 2 to 3 s each on 4 vCPUs (AMD EPYC), summing to 7 s.", "HSE06+SOC single point with band energies, 2 runs (12 atoms, 24 k-points, light settings): 3.1 min (bands at 12 k-points) and 5.1 min (bands at 18 k-points) on 16 vCPUs (Intel Xeon).", "BoltzTraP2, band interpolation and Boltzmann transport (12 atoms, 14 bands, 194 irreducible k-points): 6 s on 4 vCPUs (AMD EPYC).", "BoltzTraP2, band interpolation and search for valleys (12 atoms, 14 bands, 194 irreducible k-points): 2 s on 4 vCPUs (AMD EPYC).", "Together these used 3.0 vCPU-hours."]}}